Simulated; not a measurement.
{"formula": "CdS", "space_group": "F-43m", "property": "a dopant's or impurity's charge states, levels and formation energy", "of": {"defect": "interstitial F"}, "series": ["Guests between the atoms in CdS (F-43m)", "F between the atoms in different crystals"], "results": {"r²SCAN": {"method": {"name": "r²SCAN supercell at one k-point, searched from several starting structures in PBEsol, with more supplied afterwards, corrected for its size, and set against HSE06's band edges, with the energies of the states that are stable or nearly so from a larger supercell of 128 atoms", "program": "VASP 6.6.1 for the supercells and the alignment of the band edges, and our DFT code for the host's permittivities, gap in HSE06 and competing phases, with our own scripts for the search, the relaxations and the size correction", "known_error": "As it's run here, against 10 measured levels of interstitials (all in Si or Ge), this method was 0.08 eV off on average, or 7% of the gap (18% at worst), where guessing mid-gap is 27% off. Any that it didn't find in the gap (2) count as at its edge. That passed our mark. The tests of the method as it's run here weren't blind: the calculation, and our rules for which values count, were refined after results on those cases had been seen, though nothing was fitted to them. Formation energies were checked only for 8 interstitial 3d metals in Si, and were 0.43 eV (16%) from measured ones on average, and mostly too low.", "formation_energies": "They are VASP's, all shifted by under 0.01 eV, which is our DFT code's difference from it on single points at a charge of −1, each with its own elements. That is because VASP's PAW files here are lighter."}, "values": {"host_band_gap_in_HSE06_eV": 2.11, "stable_charges": [1, -1], "transition_levels": [{"charges": "+1/-1", "above_valence_band_eV": 0.58, "below_conduction_band_eV": 1.53}], "formation_energy_with_fermi_level_at_valence_band_top_eV": {"+1": 0.82, "-1": 1.97}, "formation_energy_with_fermi_level_in_mid_gap_eV": 0.91, "growth_for_these_energies": {"favours_the_defect": "most", "chemical_potentials_from_elements_at_0_K_eV": {"F": -2.94}, "in_equilibrium_with": ["elemental S", "solid CdF₂ from the Materials Project"]}}, "bader_charges": {"method": "Bader's partition of r²SCAN's density in our DFT code, on VASP's structures and spins, in units of e. They are usually much smaller than formal charges.", "by_the_cell's_charge": {"+1": {"guest": -0.78, "nearest_neighbours": [{"element": "Cd", "count": 3, "mean_charge": 1.05, "in_the_perfect_crystal": 0.94}, {"element": "S", "count": 1, "mean_charge": -0.45, "in_the_perfect_crystal": -0.94}]}, "−1": {"guest": -0.82, "nearest_neighbours": [{"element": "Cd", "count": 4, "mean_charge": 1.03, "in_the_perfect_crystal": 0.94}]}}}, "second_code": {"method": "Our DFT code repeated the stable states in r²SCAN as single points on VASP's structures and spins, with its own PAW files and its own energies of the elements. It then searched each for a lower electronic state, with the spin free and the atoms held. The structures, the band edges, any change in a larger supercell and any hydrogen-like estimate are taken from the first calculation, so those aren't checked.", "levels_above_valence_band": {"(+1/−1)": {"VASP_eV": 0.58, "dft_eV": 0.56, "difference_as_percent_of_the_gap": -0.7}}, "formation_energy_from_the_elements_in_mid_gap": {"VASP_eV": -2.03, "dft_eV": -2.03, "difference_as_percent": 0.1}, "search_by_charge": {"+1": "It found no state more than 0.05 eV lower.", "−1": "It found no state more than 0.05 eV lower."}}}, "HSE06": {"method": {"name": "HSE06 supercell at one k-point, with the atoms relaxed from where r²SCAN left them after a search in PBEsol, and from the structures that were supplied afterwards, and corrected for its size, with r²SCAN's changes of energy in a larger supercell of 128 atoms", "program": "Our DFT code, after the semilocal runs in VASP 6.6.1, with our own scripts for the search, the relaxations and the size correction", "known_error": "As it's run here, against 9 measured levels of interstitials (all in Si or Ge), this method was 0.13 eV off on average, or 12% of the gap (28% at worst), where guessing mid-gap is 26% off. Any that it didn't find in the gap (2) count as at its edge. That missed our pass mark, since it lacked over a fifth of the levels. It gave no value for 1 more. The tests of the method as it's run here weren't blind: the calculation, and our rules for which values count, were refined after results on those cases had been seen, though nothing was fitted to them."}, "values": {"host_band_gap_eV": 2.11, "stable_charges": [1, -1], "transition_levels": [{"charges": "+1/-1", "above_valence_band_eV": 0.65, "below_conduction_band_eV": 1.46}]}}, "DD-RSH-CAM": {"method": {"name": "DD-RSH-CAM supercell at one k-point, with the atoms relaxed from where r²SCAN left them after a search in PBEsol, and from the structures that were supplied afterwards, and corrected for its size, with r²SCAN's changes of energy in a larger supercell of 128 atoms", "program": "Our DFT code, after the semilocal runs in VASP 6.6.1, with our own scripts for the search, the relaxations and the size correction", "known_error": "As it's run here, against 9 measured levels of interstitials (all in Si or Ge), this method was 0.23 eV off on average, or 20% of the gap (54% at worst), and mostly too high, where guessing mid-gap is 26% off. Any that it didn't find in the gap (2) count as at its edge. That missed our pass mark, since it lacked over a fifth of the levels. It gave no value for 1 more. The tests of the method as it's run here weren't blind: the calculation, and our rules for which values count, were refined after results on those cases had been seen, though nothing was fitted to them."}, "values": {"host_band_gap_eV": 2.68, "stable_charges": [1, -1], "transition_levels": [{"charges": "+1/-1", "above_valence_band_eV": 0.98, "below_conduction_band_eV": 1.7}]}}}, "agreement": "The functionals r²SCAN, HSE06 and DD-RSH-CAM agree that this defect can turn positive (a donor level) or negative (an acceptor level), and that it is stable at a charge of +1 and −1. A level counts here however deep it is, and needn't dope the crystal. The one level that can be compared is (+1/−1): r²SCAN, HSE06 and DD-RSH-CAM put it 27%, 31% and 37% of the way up their gaps, and differ by 10% of the gap. These results aren't independent: they share the structures that were supplied, the hybrids otherwise start from r²SCAN's structures and spins, or from each other's, and try no other charge, and r²SCAN takes HSE06's band edges.", "formation_energy_from_the_elements_in_mid_gap": {"about": "The guest comes from its element at 0 K, and any atom that it replaces returns to its own, so no compound limits their chemical potentials. The Fermi level is in the middle of HSE06's gap, and each method has its own lowest charge there. The elements have r²SCAN's structures and magnetic orders in each method, but for weak moments and moves worth under 0.05 eV, and any change that r²SCAN found in a larger supercell is added in each. Unless it's noted otherwise, the r²SCAN and rev-vdW-DF2 values are VASP's, shifted by our DFT code's difference from it on single points in r²SCAN. The HSE06 value comes from the same code and supercells as its levels, with no dispersion forces. The rev-vdW-DF2 value comes from single points in VASP on r²SCAN's structures and spins, at each charge within 0.5 eV of the lowest in r²SCAN. HSE06's and rev-vdW-DF2's formation energies haven't been checked against measurements.", "r²SCAN": {"program": "VASP, shifted towards our DFT code", "charge": -1, "energy_eV": -2.03}, "HSE06": {"program": "our DFT code", "charge": -1, "energy_eV": -1.64, "by_charge_with_fermi_level_at_valence_band_top_eV": {"+1": -1.89, "−1": -0.59}}, "rev-vdW-DF2": {"program": "VASP, shifted towards our DFT code", "charge": -1, "energy_eV": -1.89}, "agreement": {"on_the_sign": "they agree", "spread_eV": 0.39, "spread_as_percent_of_the_mean_size": 21}}, "explaining_quantities": {"about": "These are for the first supercell, and the charges that came out stable, except those whose energy is only an estimate. Each functional relaxes from the last one's structure, and stops once it's predicted to gain under 8 meV more (16 in r²SCAN, after its first step), so distances may be a few hundredths of an Å off its own minimum, or still the last one's. One k-point can split bonds that should be equal, by as much as 6% for a soft centre in a narrow gap, and so a splitting of that size doesn't show a real distortion. A guest's move off its site may be false too. Orbitals are Kohn–Sham ones at the supercell's one k-point, which misses the band edges, and count from that functional's own valence-band top with no correction for the cell's charge, so they aren't transition levels. The nearest atoms needn't all be bonded.", "host_band_edges_on_r²SCAN's_structure_with_the_mean_potentials_aligned": {"r²SCAN": {"valence_band_top_eV": 0.0, "conduction_band_bottom_eV": 1.54}, "HSE06": {"valence_band_top_eV": -0.38, "conduction_band_bottom_eV": 1.72}}, "host_static_permittivity_in_r²SCAN_principal_values": [9.1, 9.1, 9.1], "r²SCAN": {"moments_and_shares": "within VASP's atomic spheres", "by_charge": {"+1": {"no_atom_moved_in_this_functional": true, "nearest_atoms_Å": {"Cd": [2.24, 2.44, 2.45], "S": [2.6]}, "largest_move_of_a_host_atom_Å": 1.81, "the_cell's_moment_μB": 0, "highest_filled_orbital": {"eV": -0.13, "percent_on_the_guest": 0}, "lowest_empty_orbital": {"eV": 2.36, "percent_on_the_guest": 1}}, "-1": {"no_atom_moved_in_this_functional": true, "nearest_atoms_Å": {"Cd": [2.38, 2.38, 2.38, 2.39]}, "largest_move_of_a_host_atom_Å": 0.17, "the_cell's_moment_μB": 0, "highest_filled_orbital": {"eV": 0.0, "percent_on_the_guest": 0}, "lowest_empty_orbital": {"eV": 2.51, "percent_on_the_guest": 0}}}}, "HSE06": {"moments_and_shares": "Hirshfeld's and Voronoi's, in our DFT code", "by_charge": {"+1": {"nearest_atoms_Å": {"Cd": [2.24, 2.44, 2.45], "S": [2.61]}, "largest_move_of_a_host_atom_Å": 1.82, "the_cell's_moment_μB": 0, "highest_filled_orbital": {"eV": -0.16, "percent_on_the_guest": 0}, "lowest_empty_orbital": {"eV": 2.97, "percent_on_the_guest": 1}}, "-1": {"nearest_atoms_Å": {"Cd": [2.37, 2.37, 2.37, 2.38]}, "largest_move_of_a_host_atom_Å": 0.18, "the_cell's_moment_μB": 0, "highest_filled_orbital": {"eV": -0.03, "percent_on_the_guest": 0}, "lowest_empty_orbital": {"eV": 3.1, "percent_on_the_guest": 0}}}}, "DD-RSH-CAM": {"moments_and_shares": "Hirshfeld's and Voronoi's, in our DFT code", "by_charge": {"+1": {"nearest_atoms_Å": {"Cd": [2.22, 2.42, 2.43], "S": [2.6]}, "largest_move_of_a_host_atom_Å": 1.83, "the_cell's_moment_μB": 0, "highest_filled_orbital": {"eV": -0.17, "percent_on_the_guest": 0}, "lowest_empty_orbital": {"eV": 3.58, "percent_on_the_guest": 1}}, "-1": {"nearest_atoms_Å": {"Cd": [2.35, 2.36, 2.36, 2.37]}, "largest_move_of_a_host_atom_Å": 0.19, "the_cell's_moment_μB": 0, "highest_filled_orbital": {"eV": -0.04, "percent_on_the_guest": 0}, "lowest_empty_orbital": {"eV": 3.72, "percent_on_the_guest": 0}}}}}, "structure": {"host": {"relaxed_in": "r²SCAN", "relaxed_by": "our DFT code", "cell": {"a": 5.878}, "sites": [["Cd", "4a", 0, 0, 0], ["S", "4c", 0.25, 0.25, 0.25]], "starting_structure": "a measured one from the Crystallography Open Database"}, "defect_in_r²SCAN": {"supercell_vectors_Å": [[-8.816, 0.0, 8.816], [0.0, 8.816, 8.816], [-8.816, 8.816, 0.0]], "the_16_nearest_atoms_from_the_guest_by_charge_Å": {"+1": [["Cd", -1.1, 1.61, 1.11], ["Cd", 2.04, -1.14, 0.69], ["Cd", -0.7, -1.13, -2.06], ["S", 1.83, 0.08, -1.84], ["S", 0.56, -2.56, 2.23], ["S", -2.24, -2.56, -0.57], ["S", -2.57, 0.17, 2.57], ["Cd", 2.0, 2.56, -2.02], ["S", -2.34, 3.06, -0.54], ["S", 0.54, 3.06, 2.34], ["Cd", -3.86, -1.26, 0.9], ["Cd", -0.91, -1.27, 3.85], ["S", 3.49, 0.21, 2.29], ["S", -2.3, 0.22, -3.49], ["Cd", -0.89, -4.15, 0.87], ["S", 3.49, -2.89, -0.51]], "-1": [["Cd", -1.37, 1.37, -1.37], ["Cd", 1.37, -1.37, -1.37], ["Cd", 1.37, 1.37, 1.38], ["Cd", -1.38, -1.38, 1.38], ["S", 0.0, -0.01, -3.04], ["S", 0.0, 3.04, 0.0], ["S", 3.04, 0.0, 0.0], ["S", -0.01, -3.05, 0.0], ["S", -0.01, -0.01, 3.05], ["S", -3.05, -0.01, 0.01], ["Cd", 1.47, -1.47, 4.43], ["Cd", 1.47, -4.43, 1.48], ["Cd", 4.43, -1.47, 1.47], ["Cd", 1.47, 4.43, -1.47], ["Cd", 1.47, 1.48, -4.43], ["Cd", -1.48, -4.43, -1.47]]}}}, "notes": {"on all the methods": ["Charges from +1 to −1 were calculated, in a supercell of 54 atoms whose images lie 12.5 Å apart. There, at one mean-value k-point, away from Γ, VASP relaxed 37 defect structures with PBEsol, and then, with r²SCAN, the best at each charge that the defect held. A relaxation stops, often at its first step in the second functional, once it is predicted to gain under 4 meV more in the first or 8 meV in the second (16 after its first step), and that gain is counted. One that runs out of steps may have up to 50 meV left. The size correction (after Kumagai and Oba) uses a static permittivity of 9.1. Of the structures in PBEsol, 24 began from random places, at charges of +1 and −1, and three of these came to no usable end. Where PBEsol left other forms near the best there, the lowest few were relaxed in r²SCAN too. Last, one in PBEsol began from the best structure of a nearby charge. That stage, with its finds carried to nearby charges, lowered the first supercell's own state by 0.16 eV at +1. Since the first supercell's size can decide between close structures, two more of them, at charges of +1 and −1, were relaxed in r²SCAN in a larger one too. No clearly lower state came of that. After all that, one more structure was supplied, since other runs of ours suggested a lower state or a further stable charge. At +1 there was one that we had reached by relaxations, at this charge or others, from a starting structure with the guest in a host atom's place and that atom beside it. That one was relaxed in r²SCAN in the first supercell and, if it was sound there, in the larger one, which decides. That lowered r²SCAN's own state by 0.46 eV at +1. Each form that we had reached so was also tried in PBEsol at any nearby charge where it seemed promising, and only the best were supplied.", "But for what was supplied, only its likeliest places and some random ones were calculated, so a lower one may have been missed.", "A guest that takes a host atom's site, and leaves that atom between the others, can count as this defect too, but the search often misses such forms. The values aren't compared with those of the two as separate defects, which may cost less.", "Only the nearest neighbours are listed, so longer bonds may be left out.", "Every value leaves out spin–orbit coupling, which in r²SCAN narrows the host's gap by 0.02 eV (1%).", "The host was relaxed with its symmetry kept. On a coarser k-mesh that both codes took, VASP's gap with the supercell's PAW files differs from our DFT code's in HSE06 by −0.006 eV (−0.3%), and in DD-RSH-CAM by +0.008 eV (+0.3%).", "DD-RSH-CAM's share of exact exchange comes from the electronic permittivity in r²SCAN, and wasn't made self-consistent. Fitted to the screening in the random-phase approximation on r²SCAN's bands, its inverse range is 1.23 Å⁻¹.", "The search can still miss a lower structure. In 91 settled defects of a random sample, twelve further random starting structures at each charge that they held lowered the least energy at some Fermi level by over 0.1 eV in 11, in r²SCAN's first supercell. The median of those falls was 0.4 eV (17% of the gap), and the largest 1.9 eV. Counting unstable charges too, 27 of 424 states fell by over 0.1 eV. This record's values include no such further random structures.", "At a charge of +1, the stage with random starts replaced the search's earlier state, for a gain of under 0.5 eV. That earlier state may not have gone on to any larger supercell or hybrid, where it could be the lower. ", "To scale any error here, 0.1 eV is 4.7% of this crystal's gap in HSE06. The tests and other runs of ours that the methods' notes cite mostly used earlier builds of the programs."], "on r²SCAN": ["Aligned by the mean electrostatic potential, HSE06's valence-band top lies 0.39 eV below r²SCAN's, and its conduction-band bottom 0.18 eV above r²SCAN's, whose gap is 1.54 eV with the supercell's settings. Unless it is said below, a deep level stays put while those edges move, so its depth changes by that edge's shift.", "With r²SCAN, VASP also relaxed the states that are stable or nearly so in a larger supercell, of 128 atoms whose images lie 16.6 Å apart, and corrected them likewise. That changed their energies by +0.11 eV at +1 and −0.05 eV at −1. The results include those changes, while the structures are the first cell's. Any other charge takes the change of the nearest one that was repeated. Counting from the valence-band top, the first cell alone gave (+1/−1) at 0.66 eV.", "The level (+1/−1) takes more than one electron at once (negative U), and there the charge 0 lies 0.43 eV higher by a hydrogen-like estimate.", "At a charge of −1, it has 4 Cd at 2.38 Å. At a charge of +1, it has 3 Cd at 2.24 to 2.45 Å and 1 S at 2.60 Å, and one S atom has moved 1.8 Å away from it, and two S have formed a bond of 2.12 Å.", "From its element at 0 K, whatever else that would form, it costs 2.94 eV less.", "F₂ is taken as no richer than at 1000 K and 1 bar, and all else is at 0 K. With the Fermi level less than 0.14 eV below the conduction-band bottom its energy is below zero, so it would form until it had pushed the Fermi level back.", "The chemical potentials rest on energies at 0 K in r²SCAN, by our DFT code, of the elements, the host and any competing phases, each relaxed within its symmetry and searched for lower magnetic states in small cells. Those phases were picked from lists of known and predicted crystals by earlier calculations and learned potentials' estimates, so one may have been missed. Unmeasured cells that seem to be only the host with a little of the guest weren't counted."], "on HSE06": ["Our DFT code then relaxed the perfect cell and three of the defect's structures in HSE06, on the same lattice. The perfect cell's atoms hardly moved. The valence-band top is the perfect cell's highest level, moved by HSE06's step from its k-point to the true top, and the gap of 2.1 eV is HSE06's by our DFT code.", "At each structure's end our DFT code searched for a lower electronic state, with the net spin free. The atoms were held in that search, so it can miss a state that is lower only once they have moved. For the states that count it found none more than 0.03 eV lower.", "Last, this hybrid relaxed the defect straight from each supplied structure. At +1 that gave the state that counts, whose gain on relaxing is from there.", "With r²SCAN, VASP also relaxed the states that are stable or nearly so in a larger supercell, of 128 atoms whose images lie 16.6 Å apart, and corrected them likewise. That changed their energies by +0.11 eV at +1 and −0.05 eV at −1. HSE06 wasn't run in that cell, and its energies at those charges are given the same changes. Any other charge takes the change of the nearest one that was repeated.", "As the Fermi level rises through the gap, the defect's charge goes from +1 to −1. (+1/−1) lies 0.65 eV above the valence-band top and 1.46 eV below the conduction-band bottom. It takes more than one electron at once (negative U), and there the charge 0 lies 0.50 eV higher by a hydrogen-like estimate.", "Counting from the valence-band top, the study from r²SCAN's energies, in the same gap, has (+1/−1) at 0.58 eV.", "At a charge of −1, it has 4 Cd at 2.37 Å. At a charge of +1, it has 3 Cd at 2.24 to 2.45 Å and 1 S at 2.61 Å, and one S atom has moved 1.8 Å away from it, and two S have formed a bond of 2.12 Å.", "The defect's own relaxation in HSE06 gained 0.01 eV at +1 and 0.00 eV at −1."], "on DD-RSH-CAM": ["Our DFT code then relaxed the perfect cell and three of the defect's structures in DD-RSH-CAM, on the same lattice. The perfect cell's atoms hardly moved. The valence-band top is the perfect cell's highest level, moved by DD-RSH-CAM's step from its k-point to the true top, and the gap of 2.7 eV is DD-RSH-CAM's by our DFT code. DD-RSH-CAM's share of exact exchange falls from 100% at short range to 18% at long range, which is the inverse of the crystal's electronic permittivity, and is half way between at 0.4 Å.", "At each structure's end our DFT code searched for a lower electronic state, with the net spin free. The atoms were held in that search, so it can miss a state that is lower only once they have moved. For the states that count it found none more than 0.03 eV lower.", "Last, this hybrid relaxed the defect straight from each supplied structure. At +1 that gave the state that counts, whose gain on relaxing is from there.", "With r²SCAN, VASP also relaxed the states that are stable or nearly so in a larger supercell, of 128 atoms whose images lie 16.6 Å apart, and corrected them likewise. That changed their energies by +0.11 eV at +1 and −0.05 eV at −1. DD-RSH-CAM wasn't run in that cell, and its energies at those charges are given the same changes. Any other charge takes the change of the nearest one that was repeated.", "As the Fermi level rises through the gap, the defect's charge goes from +1 to −1. (+1/−1) lies 0.98 eV above the valence-band top and 1.70 eV below the conduction-band bottom. It takes more than one electron at once (negative U), and there the charge 0 lies 0.83 eV higher by a hydrogen-like estimate.", "Counting from the valence-band top, the study from r²SCAN's energies, in HSE06's gap of 2.1 eV, has (+1/−1) at 0.58 eV. That puts (+1/−1) 1.53 eV below HSE06's conduction-band bottom.", "At a charge of −1, it has 4 Cd at 2.36 Å. At a charge of +1, it has 3 Cd at 2.22 to 2.43 Å and 1 S at 2.60 Å, and one S atom has moved 1.8 Å away from it, and two S have formed a bond of 2.10 Å.", "The defect's own relaxation in DD-RSH-CAM gained 0.02 eV at +1 and 0.01 eV at −1."]}, "run_times": ["HSE06 single point, with a search for lower states, in our DFT code (54 atoms): 550 s on 8 vCPUs (Intel Xeon).", "HSE06 relaxation, with a search for lower states, in our DFT code, 3 runs (54 to 55 atoms): 243 to 1,046 s each on 8 vCPUs (Intel Xeon).", "HSE06 band edges of the host in our DFT code (2 atoms): 22 s on 16 vCPUs (Intel Xeon).", "DD-RSH-CAM single point, with a search for lower states, in our DFT code (54 atoms): 1,372 s on 8 vCPUs (Intel Xeon).", "DD-RSH-CAM relaxation, with a search for lower states, in our DFT code, 3 runs (54 to 55 atoms): 341 to 1,208 s each on 8 vCPUs (AMD EPYC, Intel Xeon).", "DD-RSH-CAM band edges of the host in our DFT code (2 atoms): 29 s on 16 vCPUs (Intel Xeon).", "HSE06 relaxation, with a search for lower states, in our DFT code (55 atoms): 17 s on one H100.", "DD-RSH-CAM relaxation, with a search for lower states, in our DFT code (55 atoms): 23 s on one H100.", "HSE06 single point of a reference in our DFT code (2 atoms): 5 s on 8 vCPUs (AMD EPYC).", "r²SCAN single point, with a search for lower states, in our DFT code, 3 runs (54 to 55 atoms): 108 to 235 s each on 8 vCPUs (AMD EPYC 9755, Intel Xeon).", "r²SCAN single point of a reference in our DFT code (2 atoms): 5 s on 8 vCPUs (AMD EPYC)."]}